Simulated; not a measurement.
{"formula": "Ag5Au4Sb", "space_group": "P-1", "property": "Mössbauer parameters", "of": {"nucleus": "121Sb"}, "method": {"name": "r²SCAN", "program": "dft", "known_error": "In our tests its isomer shifts missed 16 measured ones by 0.5 mm/s on average, and its quadrupole couplings missed 83 measured ones of various elements, three of them Sb's, by 10% in the median."}, "notes": ["The parameters are for atoms at rest. Velocities are for the γ ray of 37.13 keV. The coupling is eQVzz, for the ground level's tabulated quadrupole moment Q of −543 mb (Stone, IAEA, INDC(NDS)-0833, 2021).", "The isomer shift is against InSb, from the density at the nucleus by a straight line that is fitted to the measured shifts of 16 sites. In our tests that line put InSb itself at +0.47 mm/s, and not at zero. How well it ranks similar crystals hasn't been tested.", "Spin–orbit coupling is left out, which can move the gradients at and beside Au and Sb. In our tests it moved some heavy elements' by next to nothing, and Bi's in Bi₂Se₃ by over half.", "Where the asymmetry is near 1, the signs and Vzz's axis say little."], "structure": {"cell": {"a": 5.065, "b": 5.921, "c": 6.591, "alpha": 76.58, "beta": 75.23, "gamma": 74.45}, "sites": [["Ag", "1a", 0, 0, 0], ["Ag", "2i", 0.2043, 0.2966, 0.5934], ["Ag", "2i", 0.4056, 0.0956, 0.2029], ["Au", "2i", 0.2003, 0.8047, 0.5963], ["Au", "2i", 0.3946, 0.6078, 0.2046], ["Sb", "1c", 0, 0.5, 0]], "relaxed_in": "r²SCAN", "starting_structure": "a calculated one from the Alexandria database"}, "values": {"sites": {"Sb": {"isomer_shift_mm_per_s": -2.39, "quadrupole_coupling_mm_per_s": 2.62, "Vzz_1e21_V_per_m2": 5.98, "asymmetry": 1.0}}}, "ground_state": {"method": "r²SCAN", "program": "dft", "energy_above_hull_meV_per_atom": 49, "magnetic_order": "none"}, "notes_on_the_results": {"notes": ["At Sb the asymmetry is so near 1 that the quadrupole coupling and Vzz have no sign.", "By Löwdin's projections, Sb's valence shell holds 1.85 s and 3.70 p electrons, of which the p orbital along the axis of Vzz holds 1.26 electrons, and the two across it 1.22 each on average. These counts move charge from anions to cations, so they compare only between sites with like neighbours, and to about 0.03 electron. In our tests an imbalance of under 0.2 electron followed the gradient poorly. In a few test crystals an s electron was worth about −19 mm/s of shift, and a p electron +1."]}, "run_times": {"this_property": ["r²SCAN single point with electric field gradients, 2 runs (10 atoms): 69 s (1,040 k-points) and 3.1 min (2,244 k-points) on 16 vCPUs (Intel Xeon).", "r²SCAN single point (10 atoms, 560 k-points): 74 s on 16 vCPUs (Intel Xeon).", "Together these used 87 vCPU-minutes."]}}